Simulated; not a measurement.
{"formula": "CuBe2GaTe4", "space_group": "I-42m", "property": "second-order optical susceptibility", "method": {"name": "r²SCAN perturbation theory to third order, for the electrons at low frequency with the ions held, on the structure from r²SCAN+rVV10", "program": "The DFT code, with our own scripts for the figures over directions", "known_error": "In our tests on CdTe, ZnGeP₂, GaAs and ZnO, whose gaps in r²SCAN are under 1.5 eV, the largest entries were 1.2, 1.2, 1.35 and 3.2 times those measured with infrared light (ZnO's by Zu et al., arXiv:2304.14532), and a smaller entry was far rougher."}, "notes": ["The response has local fields but no excitons, and keeps r²SCAN's own gap, which is about 1.1 eV on its k-mesh, though a mesh can miss the band edges.", "d is half of χ⁽²⁾, in Voigt's notation with x, y and z along a, b and c. Symmetry, and Kleinman's at low frequency, gives the entries that aren't listed, and all change sign in the inverted crystal.", "A powder's d is Kurtz and Perry's root mean square over orientations, which ignores phase matching. The largest d is a size, without its sign.", "Miller's ratio is the powder's d over the cube of the mean linear susceptibility.", "Copper's filled 3d levels lie too high in r²SCAN, which often makes the gap far too narrow, so the electrons' response may be several times too large.", "A direction in square brackets is a lattice vector's.", "The values leave out spin–orbit coupling.", "The remaining notes are on the crystal's structure and ground state.", "r²SCAN+rVV10 puts Cu's and Ag's filled d levels too high, so such a compound's gap is typically 0.6 to 1.1 eV too narrow, and can close.", "With spin–orbit coupling a gap in r²SCAN+rVV10 is usually too narrow, so it needn't be nearer the real one than the gap without."], "values": {"powder_d_pm_per_V": 31.7, "largest_d_with_pump_and_harmonic_polarised_alike_pm_per_V": 43.4, "light_polarised_for_that_d": "along [221]", "d_pm_per_V": {"d14": 37.6}, "refractive_indices_for_light_polarised": {"across c": 2.945, "along c": 2.94}, "miller_ratio_pm_per_V": 0.07}, "structure": {"cell": {"a": 5.818, "c": 11.63}, "sites": [["Cu", "2a", 0, 0, 0], ["Be", "4d", 0, 0.5, 0.25], ["Ga", "2b", 0, 0, 0.5], ["Te", "8i", 0.2443, 0.2443, 0.1332]], "relaxed_in": "r²SCAN+rVV10", "starting_structure": "a calculated one, made by putting other elements into a structure from the Materials Project or the Crystallography Open Database and relaxing it with the learned potential PET-OMat"}, "ground_state": {"method": "r²SCAN+rVV10", "program": "dft", "energy_above_hull_meV_per_atom": 18, "magnetic_order": "none"}, "run_times": {"this_property": ["r²SCAN DFPT Raman tensors and χ⁽²⁾ with their ground state (8 atoms, 4×4×4 k-mesh, 10×10×10 k-mesh for the density and further k-points of its own for the field's response): 5.2 min on 16 vCPUs (AMD EPYC)."]}}